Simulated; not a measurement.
{"formula": "Ag4HgGe2S7", "space_group": "Cc", "property": "point defect", "of": {"defect": "F on S's site", "site": ["S", "4a", 0.3902, 0.1855, 0.6122]}, "method": {"name": "HSE06 supercell at one k-point, with the atoms held where r²SCAN left them after a search in PBEsol, and corrected for its size", "program": "VASP 6.6.1, with our DFT code for the band gap and the permittivities, and pydefect 0.10.1 for the correction", "known_error": "Twenty donors' levels were 0.13 eV from measured ones on average, but the eight deeper than 0.1 eV were 0.3 off and the worst 1.2."}, "notes": ["Charges from +1 to −1 were calculated, in a supercell of 84 atoms whose images lie 10.6 Å apart. There, at one mean-value k-point, away from Γ, VASP relaxed eleven defect structures with PBEsol, and then, with r²SCAN, the best at each charge that the defect held. A relaxation stops, often at its first step in the second functional, once it is predicted to gain under 4 meV more in the first or 8 meV in the second, and that gain is counted. One that runs out of steps may have up to 50 meV left. The size correction (after Kumagai and Oba) uses a static permittivity of 11.6 to 14.5 by axis. Of three sites it is on the one that is lowest at a charge of +1, by 0.20 and 0.65 eV in PBEsol. Its other charges were started only there, and on another site its levels may differ. Of the seven sites that S has, only three were calculated.", "VASP then ran HSE06 on three of the defect's structures and on the perfect cell, with the atoms held. Those are the states that were stable in r²SCAN or might become so, and the hybrid hasn't tested any other charge. The valence-band top is the perfect cell's highest level, moved by r²SCAN's step from its k-point to the true top, and the gap of 1.6 eV is HSE06's by our DFT code. These values leave out spin–orbit coupling, which hardly changes the ground state's gap.", "Only the nearest neighbours are listed, so longer bonds may be left out.", "The remaining notes are on the crystal's structure and ground state.", "r²SCAN puts Cu's and Ag's filled d levels too high, so such a compound's gap is typically 0.6 to 1.1 eV too narrow, and can close."], "caution": "Some of these results are doubtful; see the notes after them.", "structure": {"cell": {"a": 17.621, "b": 6.818, "c": 10.585, "beta": 92.79}, "sites": [["Ag", "4a", 0, 0.1067, 0], ["Ag", "4a", 0.0644, 0.2815, 0.3645], ["Ag", "4a", 0.2144, 0.3136, 0.0716], ["Ag", "4a", 0.2775, 0.1711, 0.4555], ["Hg", "4a", 0.4293, 0.1648, 0.186], ["Ge", "4a", 0.1385, 0.179, 0.7119], ["Ge", "4a", 0.3487, 0.3291, 0.7844], ["S", "4a", 0.0495, 0.3299, 0.8215], ["S", "4a", 0.1074, 0.1254, 0.1683], ["S", "4a", 0.1638, 0.3384, 0.5404], ["S", "4a", 0.2439, 0.1703, 0.8556], ["S", "4a", 0.3147, 0.3594, 0.2522], ["S", "4a", 0.3902, 0.1855, 0.6122], ["S", "4a", 0.4342, 0.2882, 0.9418]], "relaxed_in": "r²SCAN", "starting_structure": "a calculated one from the Materials Project"}, "values": {"host_band_gap_eV": 1.62, "stable_charges": [1, -1], "further_charges_may_be_stable": true, "transition_levels": [{"charges": "+1/-1", "above_valence_band_eV": 1.58, "below_conduction_band_eV": 0.04}]}, "ground_state": {"method": "r²SCAN", "program": "our DFT code", "energy_above_hull_meV_per_atom": 3, "magnetic_order": "none"}, "notes_on_the_results": {"notes": ["As the Fermi level rises through the gap, the defect's charge goes from +1 to −1. (+1/−1) lies 1.58 eV above the valence-band top and 0.04 eV below the conduction-band bottom. It takes more than one electron at once, but there the charge 0 lies 0.03 eV higher by a hydrogen-like estimate, so near that a negative U isn't shown.", "Counting from the valence-band top, the study from r²SCAN's energies, in the same gap, has (+1/−1) at 1.45 eV.", "At a charge of +1, it has 1 Ge at 1.78 Å, where S had 1 Ge at 2.22 Å, 2 Ag at 2.53 to 2.72 Å and 1 Hg at 2.60 Å (of which 2 Ag are now 3.13 to 3.70 Å away and 1 Hg is now 3.56 Å away), and lies 0.7 Å off the site. At a charge of −1, it has 2 Ag at 2.27 to 2.47 Å and 1 Hg at 2.31 Å, where S had 1 Ge at 2.22 Å, 2 Ag at 2.53 to 2.72 Å and 1 Hg at 2.60 Å (of which 1 Ge is now 3.08 Å away), and lies 1.1 Å off the site, and one Ag atom has moved 0.9 Å towards the defect's site.", "The level (+1/−1) lies so near the conduction-band bottom that the charge −1 may not be stable."]}, "run_times": {"this_property": ["Our DFT code, HSE06 single point with band energies (28 atoms, 30 k-points, bands at 3 k-points): 9.1 min on 32 vCPUs (AMD EPYC).", "Our DFT code, r²SCAN single point with band energies (28 atoms, 30 k-points, bands at 4 k-points): 18 s on 16 vCPUs (AMD EPYC).", "Our DFT code, r²SCAN DFPT Γ-point phonons, permittivity and Born charges with their ground state (28 atoms, 45 k-points, 144-point k-mesh for the density and further k-points of its own for the field's response): 14 min on 16 vCPUs (AMD EPYC).", "Our DFT code, r²SCAN DFPT Γ-point phonons with their ground state (28 atoms, 162 k-points): 23 min on 16 vCPUs (AMD EPYC).", "pydefect, finite-size charge corrections, 15 runs: 2 to 4 s each on 4 vCPUs (AMD EPYC), summing to 39 s.", "Its runs, timed or not, include those on the perfect crystal, and the semilocal search for the defect's structures."]}}